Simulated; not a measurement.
{"formula": "Zr6PtSe2", "space_group": "P-62m", "property": "plasma frequency and Fermi velocity", "method": {"name": "r²SCAN", "program": "The DFT code and BoltzTraP2 26.3.1", "known_error": "In our tests on 28 metals, its plasma frequencies missed the measured ones by 13% in the median and were mostly too high, most of all in the magnets Fe and FeSn, at 1.7 and 2.6 times the measured."}, "notes": ["BoltzTraP2 interpolated the bands from 120 irreducible k-points. The sums over the Fermi surface are at 300 K, without spin–orbit coupling. The plasma frequency is Drude's, unscreened. All electrons are taken to have one mean free path λ, which isn't calculated. Correlations that make electrons heavier are left out."], "values": {"plasma_frequency_eV": 3.0, "rms_fermi_velocity_1e5_m_per_s": 4.2, "resistivity_times_mean_free_path_1e-16_ohm_m2": 24.0, "lowest_plasma_frequency_eV": 1.53, "highest_plasma_frequency_eV": 4.72, "resistivity_times_mean_free_path_along_best_axis_1e-16_ohm_m2": 10.1, "resistivity_times_mean_free_path_along_worst_axis_1e-16_ohm_m2": 78.0}, "structure": {"cell": {"a": 7.525, "c": 3.703}, "sites": [["Zr", "3f", 0.4158, 0, 0], ["Zr", "3g", 0.743, 0, 0.5], ["Pt", "1a", 0, 0, 0], ["Se", "2d", "1/3", "2/3", 0.5]], "relaxed_in": "r²SCAN", "starting_structure": "a calculated one from the Alexandria database"}, "ground_state": {"method": "r²SCAN", "program": "dft", "energy_above_hull_meV_per_atom": 50, "magnetic_order": "none"}, "notes_on_the_results": {"notes": ["The plasma frequency is 1.53 eV in the ab plane and 4.72 along c, with a root mean square of 3.00. On their own k-mesh, these sums have 0.39 states per eV and atom at the Fermi level.", "The resistivity times λ is 78.0 × 10⁻¹⁶ Ω m² in the ab plane and 10.1 along c, with a harmonic mean of 24.0."]}, "run_times": {"this_property": ["r²SCAN single point with band energies (9 atoms, 297 k-points, bands at 49 k-points): 32 s on 4 vCPUs (Intel Xeon).", "r²SCAN single point with band energies, 2 runs (9 atoms, 297 k-points): 31 s (bands at 120 k-points) and 34 s (bands at 320 k-points) on 16 vCPUs (Intel Xeon).", "BoltzTraP2, band interpolation and Boltzmann transport, 2 runs (9 atoms, 9 bands): 5 s (49 irreducible k-points) and 5 s (120 irreducible k-points) on 4 vCPUs (AMD EPYC).", "Together these used 20 vCPU-minutes."]}}